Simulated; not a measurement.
{"formula": "C10H14Br2Ru", "space_group": "P-1", "property": "electric field gradients and quadrupole couplings", "method": {"name": "r²SCAN+rVV10", "program": "dft", "known_error": "In our tests on 74 crystals, 83 quadrupole couplings of various elements lay typically 10% from the measured ones, and within 25% four times in five, though small ones can be far off."}, "notes": ["The gradients are for atoms at rest. Vzz is the tensor's principal value of largest size. A coupling is the size of eQVzz/h, for the isotope's tabulated quadrupole moment Q (Stone, IAEA, INDC(NDS)-0833, 2021). A site's number counts its element's sites in the structure's order.", "Our tests had no ²H. Where water or a CH₃, NH₃ or NH₄ group turns, a measured coupling is an average, and can be far smaller.", "The remaining notes are on the crystal's structure and ground state.", "In a crystal of molecules, the gap in r²SCAN+rVV10 was typically 35 to 45% narrower than by G₀W₀ in our tests."], "caution": "The crystal's structure or ground state is in some doubt; see the notes after the results.", "values": {"sites": {"Ru": {"Vzz_1e21_V_per_m2": 9.31, "asymmetry": 0.63, "isotope": "101Ru", "quadrupole_coupling_size_MHz": 104, "highest_NQR_line_MHz": 29.1}, "C1": {"Vzz_1e21_V_per_m2": 0.96, "asymmetry": 0.47}, "C2": {"Vzz_1e21_V_per_m2": 3.16, "asymmetry": 0.04}, "C3": {"Vzz_1e21_V_per_m2": 2.79, "asymmetry": 0.22}, "C4": {"Vzz_1e21_V_per_m2": 1.19, "asymmetry": 0.21}, "C5": {"Vzz_1e21_V_per_m2": 2.97, "asymmetry": 0.05}, "C6": {"Vzz_1e21_V_per_m2": 3.15, "asymmetry": 0.06}, "C7": {"Vzz_1e21_V_per_m2": 0.97, "asymmetry": 0.36}, "C8": {"Vzz_1e21_V_per_m2": 2.96, "asymmetry": 0.14}, "C9": {"Vzz_1e21_V_per_m2": 2.73, "asymmetry": 0.06}, "C10": {"Vzz_1e21_V_per_m2": 0.94, "asymmetry": 0.45}, "H1": {"Vzz_1e21_V_per_m2": 2.79, "asymmetry": 0.05, "isotope": "2H", "quadrupole_coupling_size_MHz": 0.193, "highest_NQR_line_MHz": 0.147}, "H2": {"Vzz_1e21_V_per_m2": 2.78, "asymmetry": 0.04, "isotope": "2H", "quadrupole_coupling_size_MHz": 0.192, "highest_NQR_line_MHz": 0.146}, "H3": {"Vzz_1e21_V_per_m2": 2.75, "asymmetry": 0.04, "isotope": "2H", "quadrupole_coupling_size_MHz": 0.19, "highest_NQR_line_MHz": 0.144}, "H4": {"Vzz_1e21_V_per_m2": 2.7, "asymmetry": 0.08, "isotope": "2H", "quadrupole_coupling_size_MHz": 0.186, "highest_NQR_line_MHz": 0.144}, "H5": {"Vzz_1e21_V_per_m2": 2.72, "asymmetry": 0.03, "isotope": "2H", "quadrupole_coupling_size_MHz": 0.188, "highest_NQR_line_MHz": 0.143}, "H6": {"Vzz_1e21_V_per_m2": 2.75, "asymmetry": 0.04, "isotope": "2H", "quadrupole_coupling_size_MHz": 0.19, "highest_NQR_line_MHz": 0.145}, "H7": {"Vzz_1e21_V_per_m2": 2.77, "asymmetry": 0.03, "isotope": "2H", "quadrupole_coupling_size_MHz": 0.192, "highest_NQR_line_MHz": 0.145}, "H8": {"Vzz_1e21_V_per_m2": 2.78, "asymmetry": 0.03, "isotope": "2H", "quadrupole_coupling_size_MHz": 0.192, "highest_NQR_line_MHz": 0.146}, "H9": {"Vzz_1e21_V_per_m2": 2.76, "asymmetry": 0.04, "isotope": "2H", "quadrupole_coupling_size_MHz": 0.191, "highest_NQR_line_MHz": 0.145}, "H10": {"Vzz_1e21_V_per_m2": 2.8, "asymmetry": 0.05, "isotope": "2H", "quadrupole_coupling_size_MHz": 0.193, "highest_NQR_line_MHz": 0.147}, "H11": {"Vzz_1e21_V_per_m2": 2.82, "asymmetry": 0.05, "isotope": "2H", "quadrupole_coupling_size_MHz": 0.195, "highest_NQR_line_MHz": 0.149}, "H12": {"Vzz_1e21_V_per_m2": 2.82, "asymmetry": 0.04, "isotope": "2H", "quadrupole_coupling_size_MHz": 0.195, "highest_NQR_line_MHz": 0.148}, "H13": {"Vzz_1e21_V_per_m2": 2.83, "asymmetry": 0.08, "isotope": "2H", "quadrupole_coupling_size_MHz": 0.195, "highest_NQR_line_MHz": 0.15}, "H14": {"Vzz_1e21_V_per_m2": 2.82, "asymmetry": 0.03, "isotope": "2H", "quadrupole_coupling_size_MHz": 0.195, "highest_NQR_line_MHz": 0.148}, "Br1": {"Vzz_1e21_V_per_m2": 33.9, "asymmetry": 0.11, "Vzz_axis": "towards a neighbouring Ru", "isotope": "79Br", "quadrupole_coupling_size_MHz": 253, "highest_NQR_line_MHz": 127}, "Br2": {"Vzz_1e21_V_per_m2": -32.3, "asymmetry": 0.25, "Vzz_axis": "at 89° to its shortest bond (to Ru)", "isotope": "79Br", "quadrupole_coupling_size_MHz": 241, "highest_NQR_line_MHz": 122}}}, "structure": {"cell": {"a": 7.702, "b": 8.396, "c": 9.524, "alpha": 89.67, "beta": 75.18, "gamma": 68.75}, "sites": [["Ru", "2i", 0.1473, 0.48, 0.2976], ["C", "2i", 0.0362, 0.8604, 0.1679], ["C", "2i", 0.1854, 0.6893, 0.1744], ["C", "2i", 0.2179, 0.5483, 0.0772], ["C", "2i", 0.2669, 0.8118, 0.383], ["C", "2i", 0.2956, 0.6652, 0.2793], ["C", "2i", 0.3526, 0.3802, 0.0822], ["C", "2i", 0.3772, 0.2351, 0.9788], ["C", "2i", 0.4248, 0.4977, 0.2859], ["C", "2i", 0.4534, 0.3531, 0.1913], ["C", "2i", 0.4161, 0.8229, 0.7906], ["H", "2i", 0.05, 0.151, 0.9033], ["H", "2i", 0.0589, 0.0825, 0.7242], ["H", "2i", 0.1048, 0.9511, 0.1256], ["H", "2i", 0.1321, 0.5676, -0.0003], ["H", "2i", 0.1301, 0.8461, 0.4681], ["H", "2i", 0.3084, 0.2838, 0.8921], ["H", "2i", 0.3121, 0.1484, 0.0353], ["H", "2i", 0.2773, 0.8589, 0.8737], ["H", "2i", 0.2627, 0.9262, 0.3262], ["H", "2i", 0.3842, 0.778, 0.4354], ["H", "2i", 0.3867, 0.8274, 0.6845], ["H", "2i", 0.5308, 0.1612, 0.9292], ["H", "2i", 0.4985, 0.4753, 0.3713], ["H", "2i", 0.5213, 0.0818, 0.1982], ["Br", "2i", 0.0525, 0.6845, 0.752], ["Br", "2i", 0.1705, 0.3112, 0.5262]], "relaxed_in": "r²SCAN+rVV10", "starting_structure": "a measured one from the Crystallography Open Database"}, "ground_state": {"method": "r²SCAN+rVV10", "program": "dft", "energy_above_hull_meV_per_atom": 58, "magnetic_order": "none"}, "notes_on_the_results": {"notes": ["By Löwdin's projections, Br1's p orbital along the axis of Vzz holds 1.63 electrons, and the two across it 1.94 each on average; Br2's p orbital along the axis of Vzz holds 1.97 electrons, and the two across it 1.70 each on average. These counts move charge from anions to cations, so they compare only between sites with like neighbours, and to about 0.03 electron. In our tests such counts followed large changes of a gradient, but not always those of about 10%.", "The remaining notes are on the crystal's structure and ground state.", "The crystal's relaxation moved far from the starting structure."]}, "run_times": {"this_property": ["r²SCAN+rVV10 single point with electric field gradients (54 atoms, 80 k-points): 22 s on 16 vCPUs (AMD EPYC).", "r²SCAN+rVV10 single point (54 atoms, 80 k-points): 26 s on 16 vCPUs (AMD EPYC).", "Together these used 13 vCPU-minutes."]}}